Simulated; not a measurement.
{"formula": "ZrNbSe4", "space_group": "P2/m", "property": "electric field gradients and quadrupole couplings", "method": {"name": "r²SCAN+rVV10", "program": "dft", "known_error": "In our tests on 74 crystals, 83 quadrupole couplings of various elements lay typically 10% from the measured ones, and within 25% four times in five, though small ones can be far off."}, "notes": ["The gradients are for atoms at rest. Vzz is the tensor's principal value of largest size. A coupling is the size of eQVzz/h, for the isotope's tabulated quadrupole moment Q (Stone, IAEA, INDC(NDS)-0833, 2021). A site's number counts its element's sites in the structure's order."], "caution": "Some of these results are doubtful; see the notes after them.", "values": {"sites": {"Zr": {"Vzz_1e21_V_per_m2": -4.73, "asymmetry": 0.34, "isotope": "91Zr", "quadrupole_coupling_size_MHz": 20.1, "highest_NQR_line_MHz": 5.91}, "Nb": {"Vzz_1e21_V_per_m2": -6.08, "asymmetry": 0.35, "Vzz_axis": "along c", "isotope": "93Nb", "quadrupole_coupling_size_MHz": 47.0, "highest_NQR_line_MHz": 7.76}, "Se1": {"Vzz_1e21_V_per_m2": 2.58, "asymmetry": 0.87}, "Se2": {"Vzz_1e21_V_per_m2": 2.74, "asymmetry": 0.03}}}, "structure": {"cell": {"a": 6.306, "b": 3.622, "c": 6.208, "beta": 89.84}, "sites": [["Zr", "1a", 0, 0, 0], ["Nb", "1e", 0.5, 0.5, 0], ["Se", "2m", 0.3409, 0, 0.7416], ["Se", "2n", 0.1747, 0.5, 0.2619]], "relaxed_in": "r²SCAN+rVV10", "starting_structure": "a calculated one, made by putting other elements into a structure from the Materials Project or the Crystallography Open Database and relaxing it with the learned potential PET-OMat"}, "ground_state": {"method": "r²SCAN+rVV10", "program": "dft", "energy_above_hull_meV_per_atom": 59, "magnetic_order": "none"}, "notes_on_the_results": {"notes": ["By Löwdin's projections, Nb's d orbitals hold 3.98 electrons, and dxy + dx²−y² − (dxz + dyz)/2 − dz² is −0.09, with z along the axis of Vzz. These counts move charge from anions to cations, so they compare only between sites with like neighbours, and to about 0.03 electron. A positive imbalance makes Vzz more positive, but uneven p orbitals, which aren't counted, often outweigh it.", "At Zr, Se1 and Se2, a coarser mesh of k-points may change the gradient by up to a quarter, or by 0.04 × 10²¹ V/m² where it is small.", "Where the asymmetry is near 1, Vzz's sign and axis say little."]}, "run_times": {"this_property": ["r²SCAN+rVV10 single point with electric field gradients, 2 runs (6 atoms): 28 s (1,260 k-points) and 44 s (2,800 k-points) on 16 vCPUs (Intel Xeon).", "r²SCAN+rVV10 single point (6 atoms, 576 k-points): 14 s on 16 vCPUs (Intel Xeon).", "Together these used 23 vCPU-minutes."]}}